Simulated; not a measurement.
{"formula": "ScMnFe4", "space_group": "F-43m", "property": "electric field gradients and quadrupole couplings", "method": {"name": "r²SCAN", "program": "dft", "known_error": "In our tests on 74 crystals, none a known magnet or with a U, 83 quadrupole couplings lay typically 10% from the measured ones, but small ones can be far off, and in four salts with nearly degenerate d orbitals Fe's Mössbauer splittings were mostly 1.6 to 3 times too large."}, "notes": ["The gradients are for atoms at rest. Vzz is the tensor's principal value of largest size.", "The gradients are those of the magnetic state, whose order, uneven filling of the orbitals or slight distortion can give a site a gradient or an asymmetry that the structure's symmetry forbids. Where it makes a site's atoms differ, the largest is given.", "The remaining notes are on the crystal's structure and ground state.", "r²SCAN puts the magnetic metals Cr, Fe and Co too low in energy beside many of their compounds, so one that has been made can seem unstable, most of all where that element is among its competing phases.", "r²SCAN can give a metal moments that are too large, or that the real one lacks, and can choose the wrong order."], "structure": {"cell": {"a": 6.95}, "sites": [["Sc", "4a", 0, 0, 0], ["Mn", "4c", 0.25, 0.25, 0.25], ["Fe", "16e", 0.6249, 0.6249, 0.6249]], "relaxed_in": "r²SCAN", "starting_structure": "a calculated one from the Alexandria database"}, "values": {"sites": {"Sc": {"Vzz_1e21_V_per_m2": 0.0}, "Mn": {"Vzz_1e21_V_per_m2": 0.0}, "Fe": {"Vzz_1e21_V_per_m2": -5.51, "asymmetry": 0.0, "Vzz_axis": "along ⟨111⟩"}}}, "ground_state": {"method": "r²SCAN", "program": "dft", "energy_above_hull_meV_per_atom": 71, "magnetic_order": "ferrimagnetic"}, "notes_on_the_results": {"notes": ["Among the atoms of Fe, Vzz lies along 4 different directions.", "By Löwdin's projections, Fe's d orbitals hold 6.81 electrons, and dxy + dx²−y² − (dxz + dyz)/2 − dz² is −0.11, with z along the axis of Vzz. These counts move charge from anions to cations, so they compare only between sites with like neighbours, and to about 0.03 electron. A positive imbalance makes Vzz more positive, but uneven p orbitals, which aren't counted, often outweigh it."]}, "run_times": {"this_property": ["r²SCAN single point with electric field gradients (6 atoms, 17×17×17 k-mesh, spin-polarised): 32 s on 16 vCPUs (AMD EPYC).", "r²SCAN single point with electric field gradients (6 atoms, 13×13×13 k-mesh, spin-polarised): 56 s on 4 vCPUs (AMD EPYC).", "r²SCAN single point (6 atoms, 1,024 k-points, spin-polarised): 36 s on 4 vCPUs (AMD EPYC).", "Together these used 15 vCPU-minutes."]}}